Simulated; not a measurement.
{"formula": "Sr2AuZn4Si3", "space_group": "P-4m2", "property": "Bader charges", "method": {"name": "r²SCAN, with Bader's analysis of the density", "program": "our DFT code", "known_error": "In our tests on over 100 crystals, our DFT code's and VASP's mean charges of an element differed by 0.01 e in the median, and by about 0.3 e at most, in perchlorates, where our DFT code's match a calculation with all the electrons."}, "notes": ["Sites are numbered by element in the order of the structure's list, and are given only where an element's atoms differ by 0.05 e or more.", "A Bader charge is not an oxidation state: in a salt it's usually smaller, and in an alloy it also counts how the atoms share the space.", "Our own script averages the atoms' charges, and gives any maximum of the density on a bond between two like atoms of a non-metal or metalloid to those atoms.", "Electrons between the atoms, as in an electride, count as an atom's unless the density has a maximum there.", "The values leave out spin–orbit coupling."], "structure": {"cell": {"a": 4.254, "c": 10.682}, "sites": [["Sr", "2g", 0, 0.5, 0.2539], ["Au", "1a", 0, 0, 0], ["Zn", "1c", 0.5, 0.5, 0.5], ["Zn", "1d", 0, 0, 0.5], ["Zn", "2g", 0, 0.5, 0.862], ["Si", "1b", 0.5, 0.5, 0], ["Si", "2g", 0, 0.5, 0.6316]], "relaxed_in": "r²SCAN", "starting_structure": "a calculated one from the Alexandria database"}, "values": {"mean_charges_e": {"Sr": 1.38, "Au": -0.92, "Zn": 0.07, "Si": -0.7}, "charges_of_unlike_sites_e": {"Si1": -0.36, "Si2": -0.88}, "mean_basin_volumes_Å3": {"Sr": 18.1, "Au": 24.9, "Zn": 16.0, "Si": 22.8}}, "ground_state": {"method": "r²SCAN", "program": "our DFT code", "energy_above_hull_meV_per_atom": 77, "magnetic_order": "none"}, "run_times": {"this_property": ["Our DFT code, r²SCAN single point with Bader charges (10 atoms, 432 k-points): 35 s on 4 vCPUs (AMD EPYC)."]}}